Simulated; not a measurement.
{"formula": "Sc3MgC", "space_group": "Pmmm", "property": "relaxed structure and formation energy", "method": {"name": "r²SCAN", "program": "dft", "known_error": "On alloys and other crystals with few anions or none in our tests, it missed measured formation enthalpies by 0.05 eV per atom and volumes by 1.5% on average. Its competing phases and elements may have used any of our builds. Put on one zero, their energies agreed within 0.13 meV per atom in nine of ten, but about one magnetic run in fifty ended in another state."}, "notes": ["A learned potential took the relaxation's first steps, and DFT finished it. No distortion of lower symmetry was looked for, except any that an order of spins or orbitals brings, so the crystal may be unstable against one.", "The hull is built from a list of measured and predicted phases of these elements, in the same method. Most of those were relaxed by a learned potential and then loosely by DFT, which in a few left the potential's cell as it was.", "In our tests the cohesive energies of 22 transition metals missed by 0.4 eV per atom on average, and a compound carries its elements' errors in proportion.", "The states at the Fermi level are averaged over about 0.1 eV.", "A label such as Sc1 counts that element's sites, in the structure's order.", "The formation energy is relative to hcp Sc (ferromagnetic in r²SCAN, unlike the real metal; the moments lower that metal by about 40 meV per Sc atom), hcp Mg and graphite.", "r²SCAN can give a metal moments that are too large, or that the real one lacks, and can choose the wrong order."], "caution": "Some of these results are doubtful; see the notes after them.", "values": {"formation_energy_eV_per_atom": -0.37, "energy_above_hull_meV_per_atom": 29, "cohesive_energy_eV_per_atom": 4.65, "band_gap_eV": 0.0, "states_at_fermi_level_per_eV_per_atom": 0.45, "unenhanced_sommerfeld_coefficient_mJ_per_K2_per_mol_of_atoms": 1.05, "density_g_per_cm3": 2.83, "volume_Å3_per_atom": 20.08, "magnetic_order": "antiferromagnetic", "kind_of_order_is_decided_in_this_method": true, "net_moment_μB_per_formula_unit": 0.0, "dimensions_of_bonding": 3, "is_polar": false, "nearest_neighbours_Å": {"Sc–C": 2.27, "Mg–Mg": 3.31}, "neighbours": {"Sc1": "2 C at 2.30 Å (180° apart), 10 Sc (8 at 3.23 and 2 at 3.31 Å) and 2 Mg at 3.31 Å", "Sc2": "2 C at 2.27 Å (94° apart), 8 Sc at 3.10 to 3.52 Å and 4 Mg at 3.33 Å", "Mg": "2 Mg at 3.31 Å and 10 Sc (2 at 3.31 and 8 at 3.33 Å) [cuboctahedron]", "C": "6 Sc (4 at 2.27 and 2 at 2.30 Å) [CSc₆ octahedron, angles 86 to 94°]"}, "lowest_mixture_of_other_formulas": [{"formula": "Sc6Mg2C", "space_group": "I4/mmm", "share_of_atoms": 0.45, "formation_energy_eV_per_atom": -0.23, "structure_is_from": "Alexandria"}, {"formula": "Sc2MgC", "space_group": "R-3m", "share_of_atoms": 0.4, "formation_energy_eV_per_atom": -0.452, "structure_is_from": "Alexandria"}, {"formula": "Sc2C", "space_group": "R-3m", "share_of_atoms": 0.15, "formation_energy_eV_per_atom": -0.579, "structure_is_by_analogy": true}], "energy_above_that_mixture_meV_per_atom": 2}, "structure": {"cell": {"a": 3.306, "b": 4.591, "c": 6.613}, "sites": [["Sc", "1a", 0, 0, 0], ["Sc", "2t", 0.5, 0.5, 0.2342], ["Mg", "1c", 0, 0, 0.5], ["C", "1e", 0, 0.5, 0]], "relaxed_in": "r²SCAN", "before_relaxation": {"source": "a calculated one from the Alexandria database", "space_group": "Pmmm", "cell": {"a": 3.312, "b": 4.592, "c": 6.617}, "sites": [["Sc", "1a", 0, 0, 0], ["Sc", "2t", 0.5, 0.5, 0.2347], ["Mg", "1c", 0, 0, 0.5], ["C", "1e", 0, 0.5, 0]]}}, "notes_on_the_results": {"notes": ["The crystal lies 29 meV per atom above another structure of this formula, one from OQMD in space group Pm-3m. That structure has a formation energy of −0.398 eV per atom and 19.6 Å³ per atom, and is listed with 5 atoms in its primitive cell. On its own mesh of k-points, that structure's gap is zero in r²SCAN."]}, "run_times": {"relaxation_and_ground_state": ["The learned potential PET-MAD, first guess at the structure, which DFT may not use (5 atoms): 13 s on 4 vCPUs (AMD EPYC).", "r²SCAN single point, 15 runs: from 10 s (5 atoms, 320 k-points, light settings) to 45 s (5 atoms, 880 k-points, spin-polarised) on 4 vCPUs (Intel Xeon), summing to 7.5 min.", "r²SCAN single point, 2 runs (spin-polarised): 12 s (10 atoms, 432 k-points) and 28 s (20 atoms, 80 k-points, light settings) on 16 vCPUs.", "r²SCAN relaxation, 2 runs (spin-polarised): 7 s (5 atoms, 360 k-points, 6 steps) and 14 s (10 atoms, 432 k-points, 4 steps) on 16 vCPUs (AMD EPYC).", "r²SCAN single point with band energies (10 atoms, 432 k-points, bands at 216 k-points, spin-polarised): 17 s on 16 vCPUs (AMD EPYC).", "Together these used 52 vCPU-minutes."]}}